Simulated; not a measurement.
{"formula": "CaGdCuSeS2", "space_group": "Cmcm", "property": "effective masses", "method": {"name": "r²SCAN without spin–orbit coupling or phonons, as the bare bands' conductivity masses, averaged over each edge's carriers at 300 K", "program": "The DFT code and BoltzTraP2 26.3.1", "known_error": "We have no test on magnets, whose masses depend strongly on the functional."}, "notes": ["A carrier's mass is the harmonic mean over directions.", "The distance to the next band is the least at one k-point, among the states within 0.1 eV of the edge.", "Spin–orbit coupling on its heavy atoms can change the masses markedly.", "The moments are held in their order, which a real crystal may have lost at 300 K. Another order, even of nearly the same energy, can halve or double a heavy mass.", "Coordinates of k are in the reciprocal axes of the conventional cell.", "The remaining notes are on the crystal's structure and ground state.", "The gap in r²SCAN is typically 20 to 30% too narrow, by our tests.", "r²SCAN can choose the wrong magnetic order, or give one to a crystal that really has none."], "caution": "The crystal's structure or ground state is in some doubt; see the notes after the results.", "values": {"electron_mass_mₑ": 0.83, "electron_masses_by_direction_mₑ": {"along a": 0.36, "along b": 1.8, "along c": 3.2}, "electron_density_of_states_mass_mₑ": 1.4, "effective_density_of_conduction_states_at_300_K_per_cm3": 4.3e+19, "conduction_bottom_at": "zone-boundary point k = (0, 1, 0)", "distance_to_the_next_conduction_band_of_its_spin_eV": 0.44, "hole_mass_mₑ": 1.2, "hole_masses_by_direction_mₑ": {"along a": 0.62, "along c": 1.2, "along b": 12}, "hole_density_of_states_mass_mₑ": 2.4, "effective_density_of_valence_states_at_300_K_per_cm3": 9.2e+19, "valence_top_at": "Γ", "distance_to_the_next_valence_band_of_its_spin_eV": 0.0}, "structure": {"cell": {"a": 3.904, "b": 12.872, "c": 10.646}, "sites": [["Ca", "4c", 0, 0.2318, 0.25], ["Gd", "4a", 0, 0, 0], ["Cu", "4c", 0, 0.524, 0.25], ["Se", "4c", 0, 0.9061, 0.25], ["S", "8f", 0, 0.3644, 0.5813]], "relaxed_in": "r²SCAN", "starting_structure": "a calculated one from the Open Quantum Materials Database"}, "ground_state": {"method": "r²SCAN", "program": "dft", "energy_above_hull_meV_per_atom": 22, "magnetic_order": "antiferromagnetic", "kind_of_order_is_decided_in_this_method": false}, "notes_on_the_results": {"notes": ["The remaining notes are on the crystal's structure and ground state.", "The magnetic order is undecided, since the lowest states are too close to rank with confidence.", "The gap depends on the order: in r²SCAN and on the same k-points, another state, with a net moment of 7.0 μB per formula unit, has a gap that is 0.21 eV narrower."]}, "run_times": {"this_property": ["r²SCAN single point with band energies, 7 runs (12 atoms, 180 k-points, spin-polarised): from 11 s (bands at 1 k-point) to 59 s (bands at 320 k-points) on 16 vCPUs, summing to 3.8 min.", "BoltzTraP2, band interpolation and Boltzmann transport (12 atoms, 10 bands, 636 irreducible k-points): 25 s on 4 vCPUs (AMD EPYC).", "Together these used 63 vCPU-minutes."]}}